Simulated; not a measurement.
{"formula": "HfNi4Pd", "space_group": "F-43m", "property": "optical response and colour of a metal", "method": {"name": "r²SCAN", "program": "dft", "known_error": "In our tests on 21 metals, its reflectance near 633 nm missed the measured one by 4 percentage points in the median, but by 19 to 28 in copper, TiN and AuAl₂, and in an earlier test by 38 in VN."}, "notes": ["The spectrum is that of independent particles, without local fields or spin–orbit coupling. The free electrons' damping isn't calculated, but taken as 0.1 eV. The transitions between bands are smeared by 0.1 eV, and their lifetimes, which would smooth peaks and dips, are left out.", "A reflectance is a flat surface's at normal incidence, and the colour is that of its mirror reflection in daylight. They and ε are means over polarisations. The film is free-standing and has that mean ε, and the sunlight is AM1.5G. The sphere is far smaller than the wavelength, and a value for a range is a mean over photon energy. The dip is the lowest clear local minimum from 390 to 750 nm, and its place is only rough.", "These are the figures of the magnetic order that is given, and can change much with that order. The plasma energy and colour can be far off if the moments are false.", "The lowest plasmon is taken as the first energy at which ε₁ rises through zero with an ε₂ under 2, or under 5 if that zero is sharp. The strongest peak of energy loss can lie far higher. Over 8 eV ε₁ often grazes zero, so the plasmon can be many eV wide, and another zero could have counted. Its energy hasn't been tested against measurement."], "caution": "The crystal's structure or ground state is in some doubt; see the notes after the results.", "structure": {"cell": {"a": 6.709}, "sites": [["Hf", "4a", 0, 0, 0], ["Ni", "16e", 0.6243, 0.6243, 0.6243], ["Pd", "4c", 0.25, 0.25, 0.25]], "relaxed_in": "r²SCAN", "starting_structure": "a calculated one from the Open Quantum Materials Database"}, "values": {"unscreened_plasma_energy_of_free_electrons_eV": 3.21, "lowest_plasmon_eV": 9.42, "interband_onset_eV": null, "reflectance_percent": {"450 nm": 53, "550 nm": 59, "633 nm": 65, "650 nm": 66}, "permittivity_at_633_nm": {"ε1": -10, "ε2": 23}, "dip_in_reflectance": {"wavelength_nm": 410, "reflectance_percent": 43}, "interband_ε2": {"0.5 eV": 93, "0.75 eV": 74, "1 eV": 62, "1.25 eV": 50, "1.5 eV": 36, "2 eV": 21, "3 eV": 11, "5 eV": 10}, "plasmonic_quality_−ε1/ε2_at_633_nm": 0.45, "colour_CIELAB": {"L*": 82, "a*": 0, "b*": 7, "C*": 7}, "sunlight_absorbed_by_an_opaque_piece_percent": 35, "daylight_through_a_10_nm_film_percent": 23, "absorption_of_a_small_sphere_in_water_um2_per_um3": {"400 to 700 nm": 17, "700 to 1350 nm": 3.4}, "mean_interband_ε2_from_800_to_2500_nm": 62}, "ground_state": {"method": "r²SCAN", "program": "dft", "energy_above_hull_meV_per_atom": 0, "magnetic_order": "ferromagnetic"}, "notes_on_the_results": {"notes": ["The mean ε₁ first rises through zero at 0.36 eV, but with an ε₂ of 102 that is too damped to count as a plasmon. The lowest zero that is sharp, or has little loss, is the plasmon at 9.42 eV.", "Up to 8 eV, the mean ε₂ of the transitions between bands has local peaks of 15 at 3.6 eV and 11 at 5.2 eV. It is already over 1 at 0.3 eV, the lowest energy that is looked at, so no onset is given. A clear window, in which it stays under 1 just above the plasmon, is looked for only where the plasmon lies under 5 eV.", "Between 0.5 and 5 eV, a small sphere of it in water absorbs with its most prominent peak at 2.87 eV, where its cross-section for each volume is 29 μm² per μm³ and ε is −1.9 + 10i. By 5 eV that cross-section has risen further, to 50. The sphere's plasmon needs ε₁ near −3.5 and a small ε₂.", "The remaining notes are on the crystal's structure and ground state.", "DFT often gives a metal weak moments that the real one lacks, so this one's may not be real."]}, "run_times": {"this_property": ["r²SCAN single point with independent-particle optics (6 atoms, 11×11×11 k-mesh, 55 empty bands, k·p interpolation between the k-points, spin-polarised): 9.8 min on 4 vCPUs (AMD EPYC)."]}}